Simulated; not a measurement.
{"formula": "Ca3Ga2N4", "space_group": "C2/c", "property": "point defect", "of": {"defect": "Ca on Ga's site"}, "method": {"name": "HSE06 supercell at one k-point, with the atoms held where r²SCAN left them after a search in PBEsol, and corrected for its size", "program": "VASP 6.6.1, with our DFT code for the band gap and the permittivities, and pydefect 0.10.1 for the correction", "known_error": "This sort of defect wasn't checked systematically, but donors' levels deeper than 0.1 eV were 0.3 eV from measured ones on average, and anion vacancies' 0.5 eV; it binds localised holes less deeply than our study in r²SCAN, by up to 2 eV in the widest gaps."}, "notes": ["Charges from +1 to −1 were calculated, in a supercell of 72 atoms whose images lie 10.0 Å apart. There, at one mean-value k-point, away from Γ, VASP relaxed six defect structures with PBEsol, and then, with r²SCAN, the best at each charge that the defect held. A relaxation stops, often at its first step in the second functional, once it is predicted to gain under 4 meV more in the first or 8 meV in the second, and that gain is counted. One that runs out of steps may have up to 50 meV left. The size correction (after Kumagai and Oba) uses a static permittivity of 16 to 23 by axis.", "Only the nearest neighbours are listed, so longer bonds may be left out.", "The remaining notes are on the crystal's structure and ground state.", "The gap in r²SCAN is typically 20 to 30% too narrow, by our tests."], "caution": "Some of these results are doubtful; see the notes after them.", "values": {"host_band_gap_eV": 3.18, "stable_charges": [0, -1], "further_charges_may_be_stable": true, "transition_levels": [{"charges": "0/-1", "above_valence_band_eV": 0.5, "below_conduction_band_eV": 2.68}]}, "structure": {"cell": {"a": 10.628, "b": 8.321, "c": 5.553, "beta": 91.19}, "sites": [["Ca", "4e", 0, 0.1016, 0.25], ["Ca", "8f", 0.1163, 0.3647, 0.5449], ["Ga", "8f", 0.203, 0.1192, 0.9054], ["N", "8f", 0.1178, 0.325, 0.0185], ["N", "8f", 0.158, 0.0812, 0.568]], "relaxed_in": "r²SCAN", "starting_structure": "a measured one from the Crystallography Open Database"}, "ground_state": {"method": "r²SCAN", "program": "our DFT code", "energy_above_hull_meV_per_atom": 0, "magnetic_order": "none"}, "notes_on_the_results": {"notes": ["VASP then ran HSE06 on two of the defect's structures and on the perfect cell, with the atoms held. Those are the states that were stable in r²SCAN or might become so, and the hybrid hasn't tested any other charge. The valence-band top is the perfect cell's highest level, moved by r²SCAN's step from its k-point to the true top, and the gap of 3.2 eV is HSE06's by our DFT code.", "As the Fermi level rises through the gap, the defect's charge goes from 0 to −1. (0/−1) lies 0.50 eV above the valence-band top and 2.68 eV below the conduction-band bottom. No positive state was found to be stable in the gap (but no starting structure put a second hole into the first one's distortion).", "Counting from the valence-band top, the study from r²SCAN's energies, in the same gap, has (0/−1) at 0.67 eV. That study's energy at a charge of 0 isn't plain r²SCAN's, whose self-interaction tends to spread a carrier. The trapped hole's energy is taken from its orbital, as calculated in the same structure without that carrier.", "At a charge of −1, it has 4 N at 2.20 to 2.28 Å and 1 Ga at 2.64 Å, where Ga had 4 N at 1.95 to 2.04 Å and 1 Ga at 2.61 Å. At a charge of 0, with one unpaired electron and 83% of the atoms' spin on two N, it has 4 N at 2.20 to 2.28 Å and 1 Ga at 2.66 Å, where Ga had 4 N at 1.95 to 2.04 Å and 1 Ga at 2.61 Å.", "With self-interaction taken out, the study in r²SCAN traps a hole 0.67 eV from the valence-band top, at a charge of 0. Methods can differ by half an eV or more on such a carrier, even on one structure.", "HSE06 often makes so wide a gap too narrow, by a few tenths of an eV or, in the widest, by over 2 eV, so levels may lie further from one edge or both than is given, and one just inside the true gap may be missed."]}, "run_times": {"this_property": ["Our DFT code, r²SCAN single point (18 atoms, 36 k-points): 9 s on 4 vCPUs (AMD EPYC).", "Our DFT code, HSE06 single point (18 atoms, 36 k-points): 60 s on 16 vCPUs (AMD EPYC).", "Our DFT code, r²SCAN single point with band energies (18 atoms, 90 k-points, bands at 4 k-points): 18 s on 4 vCPUs (AMD EPYC).", "Our DFT code, r²SCAN DFPT Γ-point phonons, permittivity and Born charges with their ground state (18 atoms, 72 k-points, further k-points of its own for the field's response): 47 s on 16 vCPUs (AMD EPYC).", "pydefect, finite-size charge corrections, 13 runs: 2 to 4 s each on 4 vCPUs, summing to 36 s.", "Its runs, timed or not, include those on the perfect crystal, and the semilocal search for the defect's structures."]}}